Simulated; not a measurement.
{"formula": "LiNpCl6", "space_group": "C2/m", "property": "refractive index and optical absorption", "method": {"name": "r²SCAN+rVV10 by independent particles, moved to HSE06's gap, without excitons, local fields, phonons or spin–orbit coupling", "program": "dft", "known_error": "We have no test on magnets, and in our tests on 54 other crystals with direct gaps over 1.2 eV, it missed the refractive index measured below the gap by 3% on average."}, "notes": ["Spin–orbit coupling, which is left out, splits a partly filled f shell, and may change the gap and this spectrum markedly.", "The onsets share the error of HSE06's gap. We have no test on such magnets, and in our tests on four magnetic dioxides of actinides HSE06 missed the measured gap by 0.3 eV on average.", "The remaining notes are on the crystal's structure and ground state.", "A partly filled 5f shell has several states in r²SCAN, and a calculation can end in one that is up to 0.1 eV per atom above the lowest, with another gap and another ranking of the magnetic orders.", "The ground state's moments on neptunium are the spins alone, without the orbital moments that spin–orbit coupling brings. The real moments on neptunium, and their order, may be quite different, or they may vanish.", "r²SCAN puts the filled 5f levels of neptunium too high and the empty ones too low, so the real gap may be much wider than r²SCAN's, as it was by 1.5 to 2 eV in our tests of three dioxides.", "With spin–orbit coupling a gap in r²SCAN+rVV10 is usually too narrow, so it needn't be nearer the real one than the gap without.", "r²SCAN+rVV10 can choose the wrong magnetic order, or give one to a crystal that really has none."], "caution": "Some of these results are doubtful; see the notes after them.", "structure": {"cell": {"a": 6.37, "b": 10.867, "c": 6.299, "beta": 109.03}, "sites": [["Li", "2a", 0, 0, 0], ["Np", "2d", 0, 0.5, 0.5], ["Cl", "4i", 0.2554, 0, 0.7403], ["Cl", "8j", 0.2509, 0.3412, 0.752]], "relaxed_in": "r²SCAN+rVV10", "starting_structure": "a calculated one from the Alexandria database"}, "values": {"refractive_index_at_long_wavelengths": 1.93, "electronic_permittivity": 3.72, "refractive_index_at_589_nm": 2.02, "refractive_index_at_589_nm_by_polarisation": {"at 4° from b": 1.97, "at 37° from a": 2.01, "at 18° from c": 2.06}, "birefringence_at_long_wavelengths": 0.064, "birefringence_at_589_nm": 0.088, "abbe_number": null, "onset_of_direct_absorption_at_1_per_μm_eV": 3.0, "onset_above_band_gap_eV": 0.53, "onset_of_direct_absorption_at_10_per_μm_eV": 3.41, "direct_absorption_at_589_nm_per_μm": 0, "efficiency_of_an_ideal_solar_cell_0.5_μm_thick_by_direct_absorption_percent": 5.3}, "ground_state": {"method": "r²SCAN+rVV10", "program": "dft", "energy_above_hull_meV_per_atom": 22, "magnetic_order": "antiferromagnetic", "kind_of_order_is_decided_in_this_method": false}, "notes_on_the_results": {"notes": ["Every transition is moved up by 1.50 eV, which makes the least direct gap 2.54 eV, as in HSE06. The band gap in HSE06 is 2.48 eV, and without phonons nothing is absorbed between the two.", "The transition across r²SCAN+rVV10's least direct gap is forbidden or nearly so: its Kane energy 2|p|²/m is under 0.01 eV. No transition at that point up to 3.0 eV higher has a mean Kane energy of 1 eV.", "Direct absorption that is under 1 per μm, but can still matter in a thick piece, begins at the least direct gap of 2.54 eV.", "Some polarisation reaches 1 per μm at 2.59 eV, but from 2.71 to 2.93 eV none does, and only at 3.36 eV do they all. The first polarisation lies at 17° from c and the last nearly perpendicular to the bc plane, 80° apart. In between, the strongest absorption falls back to 0.13 per μm, at 3.22 eV.", "Up to 10 eV, the mean ε₂, smoothed by 0.1 eV, has 6 peaks, of which the lowest in energy and the most prominent are 2.2 at 3.6 eV, 2.8 at 6.2 eV, 2.3 at 7.0 eV and 3.1 at 8.8 eV.", "The mean index rises by 0.0978 from 656 to 486 nm, for an Abbe number of 10.4, which doesn't count, since the crystal absorbs at or near those wavelengths.", "The mean indices, the absorption, its onsets and the efficiency are from n and k averaged over the three principal polarisations, whose permittivities are the eigenvalues of the complex tensor. The electronic permittivity is the mean of those eigenvalues in the static limit, and so needn't be the mean index squared.", "Sunlight (AM1.5G) offers 6.5 mA/cm² above the band gap of 2.48 eV, of which a film 500 nm thick on a mirror, with no reflection at its front, absorbs 2.7 by direct transitions. With only the radiative loss of a perfect absorber with that gap, a film's efficiency would be 5.3%. That is as uncertain as the absorption near the edge.", "The shift exceeds the gap that it corrects, so the strength of the absorption near the edge is uncertain. Where that absorption is strong, the index is uncertain too, even at long wavelengths. A first run for the spectrum, which isn't listed, settled in another electronic state. It was repeated from the ground state's saved density, and its time includes finding that density again. That density is from an SCF without the optical output, with a smearing of 0.05 eV, starting moments of up to 2.15 μB (the ground state's reach 2.15) and the setting mixing: {negative_modes: turned}. The listed iterations are the optical run's alone. In a magnet one shift for all transitions is crude, and those within an ion's own shell, which colour many such crystals, are missing. Local fields would lower the index and the absorption most for light polarised perpendicular to its layers. In our tests on four layered semiconductors, that index less the one within the layers was 0.2 to 0.6 too high, so a large birefringence may be half the real one, and a small one many times too small or of the wrong sign. With Np, spin–orbit coupling could lower the edge by anything from almost nothing to about 1.2 eV, and no value from this spectrum is corrected for that. If p, d or f levels of Np form a band edge, spin–orbit coupling mixes them, which can brighten a weak or forbidden transition, though not one that parity forbids, and can shrink the spread between polarisations. r²SCAN+rVV10 misplaces the f levels of Np, so the transitions from or to them are unreliable.", "A weaker band lies below the main absorption, and the onset at 1 per μm may be either's."]}, "run_times": {"this_property": ["HSE06 single point with band energies, with its SCF unconverged (16 atoms, 24 k-points, bands at 5 k-points, spin-polarised): 1.8 min on 16 vCPUs (Intel Xeon).", "HSE06 single point with band energies, 2 runs (16 atoms, 24 k-points, bands at 5 k-points, spin-polarised): 26 to 27 min each on 16 vCPUs (Intel Xeon).", "PBEsol+U single point, 2 runs (16 atoms, 9 k-points, spin-polarised): 21 s to 3.9 min each on 4 vCPUs (Intel Xeon).", "PBEsol+U search for the lowest filling of the orbitals (16 atoms, 9 k-points, spin-polarised, light settings): 3.9 min on 4 vCPUs (Intel Xeon).", "r²SCAN+rVV10 single point with independent-particle optics, 2 runs (16 atoms, 108 k-points, spin-polarised): 6.3 min (1 k-point for the optics, 49 empty bands) and 40 min (99 empty bands, k·p interpolation between the k-points) on 16 vCPUs (Intel Xeon).", "Together these used 27 vCPU-hours."]}}